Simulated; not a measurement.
{"formula": "Y2Ni6Ge3", "space_group": "P-62m", "property": "electric field gradients and quadrupole couplings", "method": {"name": "r²SCAN", "program": "our DFT code", "known_error": "In our tests on 74 crystals, none a known magnet or with a U, 83 quadrupole couplings lay typically 10% from the measured ones, but small ones can be far off, and in four salts with nearly degenerate d orbitals Fe's Mössbauer splittings were mostly 1.6 to 3 times too large."}, "notes": ["The gradients are for atoms at rest. Vzz is the tensor's principal value of largest size. A coupling is the size of eQVzz/h, for the isotope's tabulated quadrupole moment Q (Stone, IAEA, INDC(NDS)-0833, 2021). A site's number counts its element's sites in the structure's order."], "caution": "Some of these results are doubtful; see the notes after them.", "structure": {"cell": {"a": 6.92, "c": 4.006}, "sites": [["Y", "2c", "1/3", "2/3", 0], ["Ni", "3f", 0.1967, 0, 0], ["Ni", "3g", 0.7206, 0, 0.5], ["Ge", "3g", 0.3767, 0, 0.5]], "relaxed_in": "r²SCAN", "starting_structure": "a calculated one from the Alexandria database"}, "values": {"sites": {"Y": {"Vzz_1e21_V_per_m2": 2.02, "asymmetry": 0.01}, "Ni1": {"Vzz_1e21_V_per_m2": 2.84, "asymmetry": 0.76, "isotope": "61Ni", "quadrupole_coupling_size_MHz": 11.1, "highest_NQR_line_MHz": 6.08}, "Ni2": {"Vzz_1e21_V_per_m2": -2.75, "asymmetry": 0.4, "isotope": "61Ni", "quadrupole_coupling_size_MHz": 10.8, "highest_NQR_line_MHz": 5.52}, "Ge": {"Vzz_1e21_V_per_m2": 3.35, "asymmetry": 0.33, "Vzz_axis": "at right angles to c", "isotope": "73Ge", "quadrupole_coupling_size_MHz": 15.9, "highest_NQR_line_MHz": 2.63}}}, "ground_state": {"method": "r²SCAN", "program": "our DFT code", "energy_above_hull_meV_per_atom": 90, "magnetic_order": "antiferromagnetic", "kind_of_order_is_decided_in_this_method": false}, "notes_on_the_results": {"notes": ["By Löwdin's projections, Ge's p orbital along the axis of Vzz holds 1.05 electrons, and the two across it 1.12 each on average. These counts move charge from anions to cations, so they compare only between sites with like neighbours, and to about 0.03 electron. In our tests an imbalance of under 0.2 electron followed the gradient poorly.", "The gradient at Ni1 and Ni2 is less sure than the known error says. In our repeats of gradients over 0.3 × 10²¹ V/m² that passed our other checks, our DFT code's and VASP's sizes differed by over a quarter at 17 of 48 sites of Ni and 12 of 44 of Ir, against 4% of all others.", "At Y, Ni1 and Ni2, a coarser mesh of k-points may change the gradient by up to a quarter, or by 0.04 × 10²¹ V/m² where it is small.", "The gradients are those of the magnetic state, whose order, uneven filling of the orbitals or slight distortion can give a site a gradient or an asymmetry that the structure's symmetry forbids. Where it makes a site's atoms differ, the largest is given. Vzz runs from +2.62 to +2.84 at Ni1 and from −2.75 to −2.65 at Ni2. An NQR line leaves out the hyperfine field of that order, which would split it.", "The remaining notes are on the crystal's structure and ground state.", "The magnetic order is undecided, since the lowest states are too close to rank with confidence. Only some starts reach its moments, and DFT often gives such a metal moments that the real one lacks, so this one's may not be real."]}, "run_times": {"this_property": ["Our DFT code, r²SCAN single point with electric field gradients, 2 runs (22 atoms, spin-polarised): 7.4 min (270 k-points) and 12 min (560 k-points) on 16 vCPUs (Intel Xeon).", "Our DFT code, r²SCAN single point (22 atoms, 384 k-points, spin-polarised): 11 min on 16 vCPUs (Intel Xeon).", "Together these used 7.9 vCPU-hours."]}}